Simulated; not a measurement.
{"step": "CHCCHCHCCH* → CHCCHCHCC* + H*", "face": "Ru(10-11)", "about": "Part of a network of reactions for the thermal atomic layer deposition of Ru on itself. The slab was cut from the crystal at rev-vdW-DF2's lattice (a = 2.711, c = 4.276 Å), and is 6.5 Å thick, with its lowest 50% of atoms held. In rev-vdW-DF2 its surface energy is 10% above that of the lowest face that was tried, (0001). In rev-vdW-DF2's tests of this slab with Cl, CO and an adatom, a finer k-mesh than the energies' moved an energy of adsorption by up to 0.02 eV (1.0%), a wider cell (where the site was the same) by 0.008 eV (0.4%), and more held layers by 0.09 eV (4.8%), where the percentages are of those energies' mean size.", "method": "Plane-wave PAW DFT in our DFT code. rev-vdW-DF2 made the structures and vibrations, from starts that learned potentials proposed, and r²SCAN+rVV10, optB88-vdW and RPBE are single points on those structures. optB88-vdW is close kin to rev-vdW-DF2, so their agreement shows little, and RPBE has no dispersion, so it binds large fragments too weakly. A star marks what is adsorbed. Each fragment is alone in its cell on a clean face, where a film that grows is crowded and rough. Energies are electronic, with no zero-point energy unless they say so. The slab is Ru56, with its lowest 28 atoms held, in a cell of 0.93 nm² by 22.5 Å, with a dipole correction. Its k-mesh is 2×2 shifted for structures and 3×3 for energies, which are extrapolated from a Gaussian smearing of 0.2 eV. Each energy had a search for lower electronic states. rev-vdW-DF2's also tested for a magnet, and the other methods have spin only where it found one. Wavenumbers are with the slab held still, so by the reduced mass the stretch of a bond to one of its atoms is too low, by up to about half where that atom is much the lighter. Reactants and products are each at their lowest found, and apart, from runs that aren't among those timed here. Free molecules and solids were relaxed in rev-vdW-DF2 too, in cells and meshes of their own, and each method has one cutoff for them and the slab. Atoms count as bonded within 1.22 times the sum of their covalent radii plus 0.1 Å, and hollows of different stacking aren't told apart.", "search": "The learned potential PET-MAD began 18 scans and 40 guesses with the bonds half made, and refined the lowest, which it also tried at 24 other places. Another learned potential climbed from 32 copies of the lowest tops. DFT tried 4 of the lowest paths, and a lower one may exist. Moves between sites and conformers are taken to be faster than the step. One calculator jumped between all these structures, which is the likely cause of any warning on its trajectory's energy.", "known_errors": ["Against 15 barriers of small molecules on Ru, Rh, Ir and NiAl, derived from measurements (three are those of functionals that match molecular beams, one of them RPBE), the mean absolute error was 0.41 eV (46% of the mean size) in rev-vdW-DF2, 0.50 (55%) in r²SCAN+rVV10, 0.35 (39%) in optB88-vdW and 0.16 (18%) in RPBE. On average rev-vdW-DF2 put the 7 from the gas 0.56 eV (77%) too low, the 5 splittings on the surface 0.29 eV (31%) too low and the 3 recombinations 0.28 eV (22%) too high. In rev-vdW-DF2, 29 differences between them of over 0.2 eV (0.87 on average) were 58% off, and 86% had the right sign. So rev-vdW-DF2 missed our pass mark (0.2 eV and 25%, with differences under 50% off and 85% right in sign). RPBE met it. Trends between faces are barely tested. No measured case had a halogen, a precursor or a large ligand, or was on Mo or a silicide.", "A random 162 steps were searched again on PET-MAD alone, about three times as hard and from another seed. In rev-vdW-DF2 its top was over 0.1 eV lower (about 14% of a typical barrier) in 24, and that much higher in 11. Only 10 of the lower ones were converged saddles that lead to the products, and those were at most 0.5 eV lower.", "As a test of the program alone, VASP made r²SCAN+rVV10 single points on the same structures for 1099 steps of smaller fragments without spin. Its barriers differed from our DFT code's by a mean 0.004 eV (0.6% of their mean size), and by at most 0.03."], "outcome": "The top is a saddle that was converged on DFT's forces, with a negative curvature along its mode. DFT relaxations from its two sides gave the structures before and after it. Those could stop at 0.05 eV/Å, so either may be a shelf and no true minimum.", "top_above_the_reactants_eV": {"rev-vdW-DF2": 0.59, "r²SCAN+rVV10": 0.64, "optB88-vdW": 0.57, "RPBE": 0.65, "range": "0.08 eV, 13% of their mean size (0.07 eV without RPBE)"}, "top_above_the_free_molecule_eV": {"rev-vdW-DF2": -6.25, "r²SCAN+rVV10": -6.85, "optB88-vdW": -5.79, "RPBE": -4.25, "range": "2.60 eV, 45% of their mean size (1.06 eV without RPBE)", "signs": "agree"}, "reaction_energy_eV": {"rev-vdW-DF2": -0.3, "r²SCAN+rVV10": -0.32, "optB88-vdW": -0.3, "RPBE": -0.26, "range": "0.06 eV, 20% of their mean size (0.02 eV without RPBE)", "signs": "agree"}, "rates": {"about": "By transition-state theory, at kT/h over the highest in free energy of the top and the two sides, with no tunnelling, diffusion or count of equivalent paths. Where two fragments meet, a constant is per site, and is to be multiplied by both coverages. The adsorbate's atoms vibrate harmonically on a rigid slab, with imaginary modes and those under 50 cm⁻¹ raised to that, which understates the entropy of what is loosely bound.", "°C": [200, 300, 400], "forward": {"rev-vdW-DF2_zero_point_change_to_the_top_eV": -0.14, "rev-vdW-DF2_prefactor_over_the_top_at_300_°C_per_s": "4.9e+12", "log10_rate_constant_per_s": {"rev-vdW-DF2": [7.8, 8.7, 9.3], "r²SCAN+rVV10": [7.3, 8.3, 9.0], "optB88-vdW": [8.0, 8.9, 9.5], "RPBE": [7.1, 8.1, 8.8], "range": [0.9, 0.8, 0.7], "range_without_RPBE": [0.7, 0.6, 0.5]}}, "backward": {"rev-vdW-DF2_zero_point_change_to_the_top_eV": -0.03, "rev-vdW-DF2_prefactor_over_the_top_at_300_°C_per_s": "1.1e+13", "log10_rate_constant_per_s": {"rev-vdW-DF2": [3.8, 5.5, 6.6], "r²SCAN+rVV10": [3.0, 4.8, 6.1], "optB88-vdW": [3.9, 5.6, 6.7], "RPBE": [3.5, 5.2, 6.4], "range": [0.9, 0.8, 0.6], "range_without_RPBE": [0.9, 0.8, 0.6]}}, "from_the_gas": {"about": "Of an ideal gas that is trapped at every collision, and then either leaves or takes this step, on 15 sites a nm².", "collisions_per_site_and_s_at_10_Pa": [9300.0, 8400.0, 7800.0], "log10_chance_per_collision": {"rev-vdW-DF2": [0.0, 0.0, 0.0], "r²SCAN+rVV10": [0.0, 0.0, 0.0], "optB88-vdW": [0.0, 0.0, 0.0], "RPBE": [0.0, 0.0, 0.0], "range": [0.0, 0.0, 0.0], "range_without_RPBE": [0.0, 0.0, 0.0]}}}, "in_rev-vdW-DF2": {"apart": {"CHCCHCHCCH*": "C to 3 Ru (×3); C to 1 Ru (×2); C to 2 Ru", "CHCCHCHCC*": "C to 4 Ru; C to 2 Ru (×3); C to 1 Ru (×2)", "H*": "H to 3 Ru"}, "along_the_path": {"before": {"eV_against_the_top_on_the_structures_mesh": -0.56, "parting_C9–H10_Å": 1.11, "bonded": "C to 2 Ru (×4); C to 1 Ru (×2)"}, "top": {"eV_against_the_top_on_the_structures_mesh": 0.0, "parting_C9–H10_Å": 1.54, "bonded": "C to 2 Ru (×3); C to 1 Ru (×2); C to 4 Ru; H to 1 Ru"}, "after": {"eV_against_the_top_on_the_structures_mesh": -0.89, "parting_C9–H10_Å": 3.33, "bonded": "C to 2 Ru (×3); C to 1 Ru (×2); C to 4 Ru; H to 3 Ru"}}, "at_the_top": {"bonds_to_the_slab_Å": {"C1–Ru(s)": [2.12, 2.19], "C3–Ru(s)": [2.02, 2.1], "C4–Ru(s)": [2.31], "C6–Ru(s)": [2.32], "C8–Ru(s)": [2.02, 2.16], "C9–Ru(s)": [2.02, 2.15, 2.32, 2.42], "H10–Ru(s)": [1.71]}, "own_bonds_Å": {"C1–C3": 1.44, "C3–C4": 1.43, "C4–C6": 1.47, "C6–C8": 1.42, "C8–C9": 1.42}, "bader_charge_e": -1.33, "bader_charges_e": {"C1": -0.34, "C3": -0.3, "C4": -0.07, "C6": -0.05, "C8": -0.28, "C9": -0.41}, "work_function_eV": {"clean": 5.2, "with_it": 4.65}, "d_band_centre_of_the_bonded_atoms_when_clean_eV": -1.38, "largest_move_of_a_slab_atom_Å": 0.11, "wavenumbers_cm-1": "874i 164 233 258 290 325 385 395 408 472 482 485 546 564 626 695 798 863 873 992 1039 1106 1238 1278 1370 1410 1694 2896 3001 3019", "structure_Å": "C1 0.00 0.00 1.36; H2 0.05 0.54 2.32; C3 0.06 -1.44 1.38; C4 1.01 -2.33 1.96; H5 1.76 -1.88 2.62; C6 1.02 -3.80 1.97; H7 1.78 -4.25 2.62; C8 0.01 -4.66 1.46; C9 -0.04 -6.01 1.03; H10 -1.12 -6.86 1.74; Ru(s) 1.25 0.92 -0.18; Ru(s) -1.37 0.99 0.07; Ru(s) 1.35 -1.77 -0.25; Ru(s) -1.44 -1.77 0.07; Ru(s) 1.32 -4.46 -0.23; Ru(s) -1.43 -4.42 0.06; Ru(s) 1.29 -7.16 -0.21; Ru(s) -1.35 -7.22 0.09"}}, "notes": ["No barrier was sought between the gas and its adsorbed state."], "run_times": ["a search for a fragment's poses with the learned potential PET-MAD (66 atoms): 450 s on 16 vCPUs (AMD EPYC).", "a search for a step's saddles with the learned potential PET-MAD (66 atoms): 523 s on 16 vCPUs (AMD EPYC).", "rev-vdW-DF2 search for a saddle and its ends in our DFT code, with the learned potential PET-MAD choosing the steps, 2 runs (66 atoms): 565 to 1,150 s each on 16 vCPUs (AMD EPYC, Intel Xeon).", "rev-vdW-DF2 relaxation of a slab in our DFT code (56 atoms): 27 s on 16 vCPUs (AMD EPYC).", "rev-vdW-DF2 single point on a slab in our DFT code, with a search for lower electronic states, 3 runs (56 to 66 atoms): 19 to 402 s each on 16 vCPUs (AMD EPYC, Intel Xeon).", "r²SCAN+rVV10 single point on a slab in our DFT code, with a search for lower electronic states, 2 runs (56 to 66 atoms): 125 to 134 s each on 16 vCPUs (AMD EPYC).", "optB88-vdW single point on a slab in our DFT code, with a search for lower electronic states, 2 runs (56 to 66 atoms): 44 to 45 s each on 16 vCPUs (AMD EPYC).", "RPBE single point on a slab in our DFT code, with a search for lower electronic states, 2 runs (56 to 66 atoms): 29 to 65 s each on 16 vCPUs (AMD EPYC, Intel Xeon).", "searches for saddles and their ends with a learned potential, and not DFT (66 atoms): 23 s on one shared H100.", "rev-vdW-DF2 force constants of an adsorbate by finite differences in our DFT code, 2 runs (66 atoms): 427 to 618 s each on 16 vCPUs (AMD EPYC, Intel Xeon)."]}